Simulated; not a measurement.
{"reaction": "SnH2Me2 → SnHMe2 + H", "what": "Loss of H from dihydridodimethyltin as a radical, in the gas", "ligands": {"Me": "methyl"}, "about": "Each species is calculated as one uncharged molecule in vacuum, in its lowest form found, whatever its form in a real solid, liquid or vapour. Molecules are chosen to fill series, and some have never been made.", "series": ["Loss of H from MH2Me2 as a radical, in the gas", "Loss of X from SnMe2X2 as a radical, in the gas", "Loss of H from SnH2Z2 as a radical, in the gas", "Loss of H from SnHₙMe₄₋ₙ as a radical, in the gas"], "method": {"program": "The DFT code, in Gaussian basis sets, with all electrons and scalar relativity (X2C).", "structures": "Shapes, conformers and spins were searched with the learned potential OrbMol-v2. The lowest few of each spin were then relaxed in PBE0-D3(BJ), which also gave the harmonic vibrations. That used x2c-TZVPPall on C and H, and the energies' basis on other atoms.", "energies": "Single points on those structures, each with a search for lower electronic states, in x2c-TZVPPall (quadruple zeta from K on) with added diffuse functions, and with no counterpoise correction. Open shells are unrestricted, and so is a singlet where that lowers it. Each species has the spin that is lowest in ωB97M-V, which is the main method. ωB97M(2) is a double hybrid.", "CCSD(T)": "On restricted Hartree–Fock orbitals, in x2c-TZVPPall, plus MP2's change on going to x2c-QZVPPall with added diffuse functions. Hf to Hg instead have cc-pwCVTZ-PP and cc-pwCVQZ-PP, with core potentials. The valence is correlated, with any shells just under it, and the rest is frozen. It isn't extrapolated to a complete basis.", "thermal_terms": "An ideal gas at 1 bar, of rigid rotors with PBE0-D3(BJ)'s unscaled harmonic vibrations. The entropy of modes under about 100 cm⁻¹ is damped by Grimme's formula. Only one conformer counts, so entropies and free energies of floppy molecules are rough. All the methods share these terms, and the spin–orbit shift.", "charges_and_bond_orders": "Intrinsic charges and spin populations come from the DFT code's own form of intrinsic atomic orbitals, and bond orders are Wiberg–Mayer indices in similar orbitals.", "spin_orbit_coupling": "Its shift is that of self-consistent two-component PBE0, in a triple-zeta basis with spin–orbit core potentials on heavy atoms. A light degenerate radical has its first-order lowering instead, and a free F, Cl or Br atom has its hydride's shift plus that lowering (an atom's from the DFT code's built-in PBE atom)."}, "check_against_measurements": "On 36 measured main-group bond enthalpies (nearly all to H, halogens or alkyls, and none of them to Ga or In), ωB97M-V is off by a mean of 10 kJ/mol (3.1%), and passes the marks that were set beforehand. Its changes between like molecules are 18% off, and 40 of the 40 clear ones have the right sign. The other methods' mean errors are PBE0-D3(BJ) 4.7% on 39, r²SCAN-D4 5.4% on 39, ωB97M(2) 3.3%, CCSD(T) 3.3% on 38. Cases that the two ωB97M functionals were probably fitted to don't count for those.", "check_of_the_search": "Of 139 random reactions that were searched again, with 2.5 times the effort and other random starts, 0 of 263 species and 2 of 32 saddles came out over 4 kJ/mol lower. The largest fall in a barrier was 41 kJ/mol (13%). The reaction enthalpies moved by a mean of 0.1 kJ/mol (0.04%). That leaves out 1 whose repeat hadn't ended.", "products_less_reactants": {"enthalpy_at_298_K_kJ_per_mol": {"ωB97M-V": 319.5, "PBE0-D3(BJ)": 307.9, "r²SCAN-D4": 307.9, "ωB97M(2)": 321.8, "CCSD(T)": 322.3}, "agreement": "The 5 values agree on its sign. They span 14 kJ/mol, or 5% of ωB97M-V's.", "its_parts_kJ_per_mol": {"ωB97M-V electronic energy": 335.0, "spin–orbit shift": -0.3, "PBE0-D3(BJ) zero-point energy": -20.8, "heating to 298 K": 5.6}, "PBE0-D3(BJ)_entropy_at_298_K_J_per_mol_K": 123, "ωB97M-V_Gibbs_energy_at_1_bar_kJ_per_mol": {"298 K": 283, "500 K": 258, "700 K": 232}, "D3(BJ)_dispersion's_part_of_PBE0's_value_kJ_per_mol": 1.1}, "the_broken_bond_in_PBE0-D3(BJ)": {"ligand": "H", "distances_Å": {"Sn–H": 1.717}, "bond_order": 0.93, "relaxed_force_constant_N_per_m": 212, "ligand's_intrinsic_charge_e": -0.16, "ligand's_Bader_charge_e": -0.37, "electronic_energy_to_part_the_unrelaxed_fragments_kJ_per_mol": 323, "their_relaxation_afterwards_kJ_per_mol": {"the rest": -1, "the ligand": 0}}, "ceilings_on_the_rate": {"method": "A rough ceiling, as no path was searched: the equilibrium constant, times the rate at which the two products would rejoin if every collision of hard spheres 5 Å across did so, and at most kT/h. A barrier to rejoining, a change of spin or the need to line up makes the real rate lower, perhaps by powers of ten. It's the forward rate alone, in the high-pressure limit, so a small molecule at a reactor's pressure can be far slower, and a surface far faster. The rates aren't checked against measurements, and an error of 10 kJ/mol changes one 8-fold at 300 °C. The methods share their entropies, whose error can be tenfold too, and isn't in the spread.", "200 °C": {"log10_of_the_rate_per_s": {"ωB97M-V": -18.2, "PBE0-D3(BJ)": -16.9, "r²SCAN-D4": -16.9, "ωB97M(2)": -18.5, "CCSD(T)": -18.5}, "spread_across_methods_in_powers_of_ten": 1.6, "in_ωB97M-V": {"set_by": "the products' parting", "ΔH_kJ_per_mol": 321, "log10_of_the_prefactor_of_exp(−ΔH/RT)_per_s": 17.3}}, "300 °C": {"log10_of_the_rate_per_s": {"ωB97M-V": -12.1, "PBE0-D3(BJ)": -11.0, "r²SCAN-D4": -11.0, "ωB97M(2)": -12.3, "CCSD(T)": -12.3}, "spread_across_methods_in_powers_of_ten": 1.3, "in_ωB97M-V": {"set_by": "the products' parting", "ΔH_kJ_per_mol": 322, "log10_of_the_prefactor_of_exp(−ΔH/RT)_per_s": 17.3}}, "400 °C": {"log10_of_the_rate_per_s": {"ωB97M-V": -7.8, "PBE0-D3(BJ)": -6.9, "r²SCAN-D4": -6.9, "ωB97M(2)": -7.9, "CCSD(T)": -8.0}, "spread_across_methods_in_powers_of_ten": 1.1, "in_ωB97M-V": {"set_by": "the products' parting", "ΔH_kJ_per_mol": 323, "log10_of_the_prefactor_of_exp(−ΔH/RT)_per_s": 17.3}}}, "species": [{"species": "SnH2Me2", "name": "dihydridodimethyltin", "formula": "C2H8Sn", "spin": "singlet", "starts_relaxed": {"by the learned potential": 16, "by DFT, until clearly higher": 1}, "in_PBE0-D3(BJ)": {"bonds_to_the_centre": [{"ligand": "H", "count": 2, "distances_Å": {"Sn–H": 1.716}, "bond_order": 0.93, "relaxed_force_constant_N_per_m": 212, "ligand's_intrinsic_charge_e": -0.16}, {"ligand": "Me", "count": 2, "distances_Å": {"Sn–C": 2.144}, "bond_order": 0.91, "relaxed_force_constant_N_per_m": 216, "ligand's_intrinsic_charge_e": -0.28}], "angles_degrees": {"C–Sn–C": [110], "C–Sn–H": [110], "H–Sn–H": [109]}, "centre's_charge_e": {"intrinsic": 0.87, "Bader": 1.49}, "dipole_moment_D": 0.77, "highest_filled_level_eV": -8.04, "orbital_gap_eV": 7.8, "zero_point_energy_kJ_per_mol": 224.2, "entropy_at_298_K_J_per_mol_K": 330, "strongest_harmonic_infrared_bands_[cm⁻¹,km/mol]": [[530, 104], [720, 99], [756, 102], [787, 68], [1910, 378]], "atoms_Å": "Sn 0.000 0.000 0.000; H 0.772 0.985 1.174; H -1.216 -0.926 0.781; C -0.892 1.238 -1.506; H -1.628 1.907 -1.061; H -0.125 1.835 -1.998; H -1.387 0.617 -2.251; C 1.438 -1.311 -0.899; H 1.889 -1.955 -0.145; H 2.224 -0.728 -1.379; H 0.954 -1.934 -1.650"}}, {"species": "SnHMe2", "name": "hydridodimethyltin", "formula": "C2H7Sn", "spin": "doublet", "⟨S²⟩_in_ωB97M-V": 0.751, "starts_relaxed": {"by the learned potential": 16, "by DFT, until clearly higher": 1}, "in_PBE0-D3(BJ)": {"bonds_to_the_centre": [{"ligand": "H", "count": 1, "distances_Å": {"Sn–H": 1.733}, "bond_order": 0.93, "relaxed_force_constant_N_per_m": 195, "ligand's_intrinsic_charge_e": -0.15}, {"ligand": "Me", "count": 2, "distances_Å": {"Sn–C": 2.16}, "bond_order": 0.92, "relaxed_force_constant_N_per_m": 197, "ligand's_intrinsic_charge_e": -0.26}], "angles_degrees": {"C–Sn–C": [109], "C–Sn–H": [109]}, "centre's_charge_e": {"intrinsic": 0.68, "Bader": 1.09}, "centre's_intrinsic_spin_population": 0.85, "dipole_moment_D": 0.76, "highest_filled_level_eV": -5.52, "orbital_gap_eV": 2.99, "zero_point_energy_kJ_per_mol": 203.4, "entropy_at_298_K_J_per_mol_K": 338, "strongest_harmonic_infrared_bands_[cm⁻¹,km/mol]": [[499, 54], [762, 47], [773, 65], [788, 33], [1826, 240]], "atoms_Å": "Sn 0.000 0.000 0.000; H 1.538 0.711 -0.363; C -1.110 1.367 1.251; H -0.561 1.576 2.167; H -1.261 2.299 0.703; H -2.080 0.940 1.502; C -1.084 -0.280 -1.848; H -2.054 -0.735 -1.650; H -1.235 0.695 -2.315; H -0.520 -0.918 -2.526"}}, {"species": "H", "name": "hydrogen atom", "formula": "H", "smiles": "[H]", "spin": "doublet", "⟨S²⟩_in_ωB97M-V": 0.75}], "run_times": ["search over shapes, conformers and spins, with the learned potential OrbMol-v2, 2 runs (10 to 11 atoms): 28 to 36 s each on 4 vCPUs (AMD EPYC).", "PBE0-D3(BJ) relaxations and vibrations, in the DFT code, 3 runs (1 to 11 atoms): 4 to 102 s each on 4 vCPUs (Intel Xeon).", "single points in four functionals, with PBE0's charges and bond orders, in the DFT code, 3 runs (1 to 11 atoms): 7 to 56 s each on 4 vCPUs (AMD EPYC, Intel Xeon).", "PBE0 single points without and with spin–orbit coupling, in the DFT code, 3 runs (1 to 11 atoms): 3 to 16 s each on 4 vCPUs (AMD EPYC).", "CCSD(T) in a triple-zeta basis, and MP2 in a quadruple-zeta one, in the DFT code, 2 runs (10 to 11 atoms): 43 to 115 s each on 8 vCPUs (AMD EPYC).", "CCSD(T) in a triple-zeta basis, and MP2 in a quadruple-zeta one, in the DFT code (1 atoms): 2 s on 4 vCPUs (AMD EPYC).", "PBE0-D3(BJ) single points of the two unrelaxed fragments, in the DFT code (10 atoms): 4 s on 4 vCPUs (AMD EPYC)."]}